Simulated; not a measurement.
{"formula": "UPt2Si2", "space_group": "P4/nmm", "property": "relaxed structure and formation energy", "method": {"name": "r²SCAN", "program": "dft", "known_error": "On compounds of Pa to Cm in our tests, with or without rVV10, it missed over 50 measured formation enthalpies by 0.07 to 0.08 eV per atom and 147 volumes by 2.2% on average."}, "notes": ["A learned potential took the relaxation's first steps, and DFT finished it. No distortion of lower symmetry was looked for, except any that an order of spins or orbitals brings, so the crystal may be unstable against one.", "The values with spin–orbit coupling rest on a further run, with no atom moved and the spins started along c. All the others leave it out. With Pa to Cm we haven't tested the coupling's effect on the formation energy, which can differ much between functionals.", "The hull is built from a list of measured and predicted phases of these elements, in the same method. Most of those were relaxed by a learned potential and then loosely by DFT, which in a few left the potential's cell as it was.", "In our tests the cohesive energies of 22 transition metals missed by 0.4 eV per atom on average, and a compound carries its elements' errors in proportion.", "In our tests the cohesive energies of Th to Cm missed by up to 1 eV per atom.", "The states at the Fermi level are averaged over about 0.1 eV.", "A label such as Pt1 counts that element's sites, in the structure's order.", "The formation energy is relative to α-U, fcc Pt and diamond Si.", "A partly filled 5f shell has several states in r²SCAN, and a calculation can end in one that is up to 0.1 eV per atom above the lowest, with another gap and another ranking of the magnetic orders. In our tests, r²SCAN's volumes for metals with moments on uranium ran from 4% too small to 7% too large.", "The moments on uranium are the spins alone, without the orbital moment, which opposes the spin and is usually as large or larger. The real moments on uranium, and their order, may be quite different, and in many such metals they vanish.", "Uranium has no stable isotope, so this crystal is radioactive.", "DFT can miss strong correlation in the 5f bands of uranium, so the real states at the Fermi level may be quite different.", "r²SCAN can give a metal moments that are too large, or that the real one lacks, and can choose the wrong order."], "caution": "Some of these results are doubtful; see the notes after them.", "structure": {"origin_choice": 2, "cell": {"a": 4.268, "c": 9.619}, "sites": [["U", "2c", 0.25, 0.25, 0.2535], ["Pt", "2a", 0.75, 0.25, 0], ["Pt", "2c", 0.25, 0.25, 0.62], ["Si", "2b", 0.75, 0.25, 0.5], ["Si", "2c", 0.25, 0.25, 0.8686]], "relaxed_in": "r²SCAN", "before_relaxation": {"source": "a measured one from the Crystallography Open Database", "space_group": "P4/nmm", "origin_choice": 2, "cell": {"a": 4.197, "c": 9.691}, "sites": [["U", "2c", 0.25, 0.25, 0.2515], ["Pt", "2a", 0.75, 0.25, 0], ["Pt", "2c", 0.25, 0.25, 0.6221], ["Si", "2b", 0.75, 0.25, 0.5], ["Si", "2c", 0.25, 0.25, 0.8665]]}}, "values": {"formation_energy_eV_per_atom": -0.974, "energy_above_hull_meV_per_atom": 0, "cohesive_energy_eV_per_atom": 6.21, "band_gap_eV": 0.0, "states_at_fermi_level_per_eV_per_atom": 0.48, "unenhanced_sommerfeld_coefficient_mJ_per_K2_per_mol_of_atoms": 1.12, "density_g_per_cm3": 12.97, "volume_Å3_per_atom": 17.52, "magnetic_order": "antiferromagnetic", "kind_of_order_is_decided_in_this_method": true, "net_moment_μB_per_formula_unit": 0.0, "formation_energy_with_spin_orbit_eV_per_atom": -0.961, "band_gap_with_spin_orbit_eV": 0.0, "states_at_fermi_level_with_spin_orbit_per_eV_per_atom": 0.52, "dimensions_of_bonding": 3, "is_polar": false, "nearest_neighbours_Å": {"Pt–Si": 2.39, "U–Si": 3.19}, "neighbours": {"U": "8 Si (4 at 3.19 and 4 at 3.24 Å) and 8 Pt (4 at 3.24 and 4 at 3.25 Å) [1 more Si at 3.70 Å]", "Pt1": "4 Si at 2.48 Å, 4 Pt at 3.02 Å and 4 U at 3.24 Å", "Pt2": "5 Si (1 at 2.39 and 4 at 2.43 Å) and 4 U at 3.25 Å", "Si1": "4 Pt at 2.43 Å, 4 Si at 3.02 Å and 4 U at 3.19 Å", "Si2": "5 Pt (1 at 2.39 and 4 at 2.48 Å) and 4 U at 3.24 Å [1 more U at 3.70 Å]"}, "lowest_mixture_of_other_formulas": [{"formula": "U2Pt3Si5", "space_group": "Ibam", "share_of_atoms": 0.667, "formation_energy_eV_per_atom": -0.826, "structure_is_from": "Alexandria"}, {"formula": "UPt3Si", "space_group": "I4mm", "share_of_atoms": 0.333, "formation_energy_eV_per_atom": -0.964, "structure_is_from": "Alexandria"}], "energy_above_that_mixture_meV_per_atom": -102}, "measured": ["Measured at an unlisted temperature: a = 4.197 Å and c = 9.691 Å (Steeman et al., Journal of Physics: Condensed Matter 2, 4059, 1990; COD 1539520). The relaxed volume is 2.6% larger. In the measured cell, the relaxed fractional coordinates put every atom within 0.02 Å of its measured place.", "The measured magnetic order is antiferromagnetic, k = 0, modulated by k = (0.42, 0, 0), at 2.3 K, by neutron diffraction, on a single crystal (Kon et al., arXiv:2312.12718, 2023).", "The measured ordered moment of its U atoms is 1.93 μB, the component along c, beside a modulation of 0.72 μB, at 2.3 K, by neutron diffraction, on a single crystal (Kon et al., arXiv:2312.12718, 2023). In U the orbital moment opposes the spin and is often the larger, so the measured moment can't be compared with a calculated spin, and any nearness of the two is chance.", "The measured Néel temperature is 34 K (quoted by Kon et al., arXiv:2312.12718, 2023).", "The measured direction of the moments is along c, tilted by up to 20° by a charge-density wave, at 2.3 K, by polarised neutron diffraction, on a single crystal (Kon et al., arXiv:2312.12718, 2023).", "The measured Sommerfeld coefficient is about 32 mJ/K² per mole of formula units (quoted by Kon et al., arXiv:2312.12718, 2023).", "A real order can be non-collinear, or repeat over a longer distance than any of the few arrangements that are calculated.", "An ordered moment that is measured by neutrons includes the orbital part, and in an antiferromagnet is lowered by zero-point fluctuations of the spins, while a calculated one is the spin within a sphere.", "Measured: Sommerfeld coefficient 7 mJ/(K²·mol of atoms) (CaBe2Ge2 type, low-temperature C/T, lowest T or extrapolated to 0 K).", "Measured: band gap 0 eV (CaBe2Ge2 type, a metal, no gap).", "Measured: volume 17.07 Å³/atom (diffraction)."], "notes_on_the_results": {"notes": ["Another structure of this formula, one built by analogy with a form of LaPt₂Ge₂, in space group P2_1/c, lies 3 meV per atom below the crystal, which counts as a tie, and has nearly the same volume.", "The relaxed crystal is itself among the listed phases, one from the Materials Project, and the Materials Project or the COD lists a sample in its space group.", "In its magnetic order, a distortion strains the crystal by up to 0.3%, which is averaged out in the structure that is given."]}, "run_times": {"relaxation_and_ground_state": ["r²SCAN single point, 5 runs (10 atoms): from 28 s (256 k-points, light settings) to 2.0 min (486 k-points, spin-polarised) on 4 vCPUs (AMD EPYC), summing to 5.6 min.", "r²SCAN single point, 6 runs (20 atoms, spin-polarised): from 28 s (128 k-points, light settings) to 1.8 min (240 k-points) on 16 vCPUs (AMD EPYC), summing to 6.1 min.", "r²SCAN relaxation, 2 runs (spin-polarised): 74 s (10 atoms, 256 k-points, 6 steps) and 2.7 min (20 atoms, 108 k-points, 5 steps) on 16 vCPUs (AMD EPYC).", "r²SCAN single point with band energies (20 atoms, 240 k-points, bands at 138 k-points, spin-polarised): 2.1 min on 16 vCPUs (AMD EPYC).", "r²SCAN single point with density of states (20 atoms, 75 k-points, 600-point k-mesh for the density of states, spin-polarised): 70 s on 16 vCPUs (AMD EPYC).", "r²SCAN+SOC single point with density of states (20 atoms, 75 k-points, 600-point k-mesh for the density of states): 16 min on 16 vCPUs (AMD EPYC).", "Together these used 8.1 vCPU-hours."]}}